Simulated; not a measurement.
{"formula": "Sr2Mg6IrPd", "space_group": "Fm-3m", "property": "relaxed structure and formation energy", "method": {"name": "r²SCAN", "program": "dft", "known_error": "On alloys and other crystals with few anions or none in our tests, it missed measured formation enthalpies by 0.05 eV per atom and volumes by 1.5% on average. Its competing phases and elements may have used any of our builds. Put on one zero, their energies agreed within 0.13 meV per atom in nine of ten, but about one magnetic run in fifty ended in another state."}, "notes": ["A learned potential took the relaxation's first steps, and DFT finished it. No distortion of lower symmetry was looked for, except any that an order of spins or orbitals brings, so the crystal may be unstable against one.", "The values with spin–orbit coupling rest on a further run, with no atom moved. All the others leave it out.", "The hull is built from a list of measured and predicted phases of these elements, in the same method. Most of those were relaxed by a learned potential and then loosely by DFT, which in a few left the potential's cell as it was.", "In our tests the cohesive energies of 22 transition metals missed by 0.4 eV per atom on average, and a compound carries its elements' errors in proportion.", "The states at the Fermi level are averaged over about 0.1 eV.", "Our list of phases has no other structure of this formula, so none was compared."], "structure": {"cell": {"a": 10.165}, "sites": [["Sr", "8c", 0.25, 0.25, 0.25], ["Mg", "24e", 0.2487, 0, 0], ["Ir", "4a", 0, 0, 0], ["Pd", "4b", 0.5, 0.5, 0.5]], "relaxed_in": "r²SCAN", "before_relaxation": {"source": "a calculated one from the Alexandria database", "space_group": "Fm-3m", "cell": {"a": 10.235}, "sites": [["Sr", "8c", 0.25, 0.25, 0.25], ["Mg", "24e", 0.249, 0, 0], ["Ir", "4a", 0, 0, 0], ["Pd", "4b", 0.5, 0.5, 0.5]]}}, "values": {"formation_energy_eV_per_atom": -0.266, "energy_above_hull_meV_per_atom": 71, "cohesive_energy_eV_per_atom": 2.77, "band_gap_eV": 0.0, "states_at_fermi_level_per_eV_per_atom": 0.44, "unenhanced_sommerfeld_coefficient_mJ_per_K2_per_mol_of_atoms": 1.05, "density_g_per_cm3": 3.92, "volume_Å3_per_atom": 26.26, "magnetic_order": "none", "formation_energy_with_spin_orbit_eV_per_atom": -0.26, "band_gap_with_spin_orbit_eV": 0.0, "states_at_fermi_level_with_spin_orbit_per_eV_per_atom": 0.46, "dimensions_of_bonding": 3, "is_polar": false, "nearest_neighbours_Å": {"Mg–Ir": 2.53, "Mg–Pd": 2.55, "Sr–Mg": 3.59}, "neighbours": {"Sr": "12 Mg at 3.59 Å [cuboctahedron]", "Mg": "1 Ir at 2.53 Å, 1 Pd at 2.55 Å (Ir–Mg–Pd 180°), 8 Mg (4 at 3.58 and 4 at 3.61 Å) and 4 Sr at 3.59 Å", "Ir": "6 Mg at 2.53 Å [octahedron]", "Pd": "6 Mg at 2.55 Å [octahedron]"}, "lowest_mixture_of_other_formulas": [{"formula": "SrMg2Pd", "space_group": "Cmcm", "share_of_atoms": 0.4, "formation_energy_eV_per_atom": -0.445, "structure_is_from": "the Materials Project"}, {"formula": "Mg3Ir", "space_group": "P6_3cm", "share_of_atoms": 0.267, "formation_energy_eV_per_atom": -0.35, "structure_is_from": "the Materials Project"}, {"formula": "SrMg2", "space_group": "P6_3/mmc", "share_of_atoms": 0.2, "formation_energy_eV_per_atom": -0.111, "structure_is_from": "the Materials Project"}, {"formula": "SrMg2Ir", "space_group": "Cmcm", "share_of_atoms": 0.133, "formation_energy_eV_per_atom": -0.323, "structure_is_from": "OQMD"}], "energy_above_that_mixture_meV_per_atom": 71}, "notes_on_the_results": {"notes": ["The formation energy is relative to fcc Sr (ferromagnetic in r²SCAN, unlike the real metal; the moments lower that metal by about 8 meV per Sr atom), hcp Mg, fcc Ir and fcc Pd (ferromagnetic in r²SCAN, unlike the real metal; the moments lower that metal by about 10 meV per Pd atom).", "No moments survive from a start with parallel spins. The first, coarse run had moments, which died in the relaxation."]}, "run_times": {"relaxation_and_ground_state": ["The learned potential PET-MAD, first guess at the structure, which DFT may not use (10 atoms): 18 s on 4 vCPUs (Intel Xeon).", "r²SCAN single point, 4 runs (10 atoms): from 5 s (5×5×5 k-mesh, light settings) to 17 s (4×4×4 k-mesh, spin-polarised) on 4 vCPUs (Intel Xeon), summing to 48 s.", "r²SCAN relaxation, 2 runs (10 atoms, 5×5×5 k-mesh, spin-polarised, 4 steps): 6 to 9 s each on 16 vCPUs.", "r²SCAN single point with band energies (10 atoms, 6×6×6 k-mesh, bands at 47 k-points): 26 s on 4 vCPUs (Intel Xeon).", "r²SCAN single point with density of states (10 atoms, 4×4×4 k-mesh, 8×8×8 k-mesh for the density of states): 19 s on 4 vCPUs (Intel Xeon).", "r²SCAN+SOC single point with density of states (10 atoms, 4×4×4 k-mesh, 8×8×8 k-mesh for the density of states): 14 s on 16 vCPUs (Intel Xeon).", "Together these used 15 vCPU-minutes."]}}